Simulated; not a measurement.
{"formula": "ZrO2", "space_group": "Fm-3m", "property": "the optical frequencies, with the atoms that move in each", "method": {"name": "lattice dynamics at Γ, starting from the crystal as relaxed in rev-vdW-DF2", "program": "VASP 6.6.1", "run_in": "rev-vdW-DF2", "as_run": ["VASP calculated the vibrations at Γ from displacements in rev-vdW-DF2, for the relaxed crystal."], "in_general": "The harmonic frequencies at the zone centre of the primitive cell are calculated in the ground state's own method and magnetic order, for a metal or an insulator. They leave out the longitudinal shift, anharmonicity and the rest of the zone, so they can't show that a crystal is stable. Against 15 or more crystals' measurements, r²SCAN's and HSE06's highest frequency was typically 2 or 3% off, more if soft. Our DFT code gives the force constants, or VASP the forces on displaced atoms, from which our own scripts take them. The scripts impose the crystal's symmetry and the acoustic sum rule, and find the modes.", "caveats": ["Pure ZrO₂ is cubic only when very hot. Cubic crystals measured at room temperature usually hold Y or Ca, with O vacancies. This is the pure oxide."]}, "notes": ["VASP calculated the vibrations at Γ from displacements in rev-vdW-DF2, for the relaxed crystal."], "structure": {"cell": {"a": 5.095}, "sites": [["Zr", "4a", 0, 0, 0], ["O", "8c", 0.25, 0.25, 0.25]], "relaxed_in": "rev-vdW-DF2", "starting_structure": "a measured one from the Crystallography Open Database"}, "values": {"lowest_optical_vibration_at_Γ_in_cm⁻¹": 243, "highest_vibration_at_Γ_without_the_longitudinal_shift_in_cm⁻¹": 563}, "notes_on_the_results": {"notes": ["Optical vibrations at Γ in cm⁻¹, each with the element that has the largest share of its kinetic energy: 243 (×3, 74% O), 563 (×3, 100% O). In a polar crystal these are the transverse frequencies.", "Each element's frequency in cm⁻¹, if one of its atoms moved in every primitive cell, all in step, with the other atoms held, as a root mean square over sites and directions: Zr 124 and O 424. That leaves out the forces between an atom and its own copies, the nearest 3.6 Å away, so an atom that moved alone could be far faster. The root mean square of all the frequencies at Γ, with the three acoustic ones as zero, is 354 cm⁻¹."]}, "run_times": {"this_calculation": ["VASP, rev-vdW-DF2 forces in one displaced cell for Γ phonons, 2 runs (3 atoms, 7×7×7 k-mesh): 22 to 33 s each on 16 vCPUs."]}}